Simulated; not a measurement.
{"formula": "ScAuGa5", "space_group": "P4/mmm", "property": "relaxed structure and formation energy", "method": {"name": "r²SCAN", "program": "our DFT code", "known_error": "On alloys and other crystals with few anions or none in our tests, it missed measured formation enthalpies by 0.05 eV per atom and volumes by 1.5% on average. Its competing phases and elements may have used any of our builds. Put on one zero, their energies agreed within 0.13 meV per atom in nine of ten, but about one magnetic run in fifty ended in another state."}, "notes": ["A learned potential took the relaxation's first steps, and DFT finished it. No distortion of lower symmetry was looked for, except any that an order of spins or orbitals brings, so the crystal may be unstable against one.", "The values with spin–orbit coupling rest on a further run, with no atom moved. All the others leave it out. In our tests on six compounds, our DFT code and VASP differed by 0.01 eV per atom on average in the coupling's effect on the formation energy.", "The hull is built from a list of measured and predicted phases of these elements, in the same method. Most of those were relaxed by a learned potential and then loosely by DFT, which in a few left the potential's cell as it was.", "In our tests the cohesive energies of 22 transition metals missed by 0.4 eV per atom on average, and a compound carries its elements' errors in proportion.", "The states at the Fermi level are averaged over about 0.1 eV.", "A label such as Ga1 counts that element's sites, in the structure's order.", "The formation energy is relative to hcp Sc (ferromagnetic in r²SCAN, unlike the real metal; the moments lower that metal by about 40 meV per Sc atom), fcc Au and α-Ga.", "Our list of phases has no other structure of this formula, so none was compared."], "values": {"formation_energy_eV_per_atom": -0.296, "energy_above_hull_meV_per_atom": 94, "cohesive_energy_eV_per_atom": 3.39, "band_gap_eV": 0.0, "states_at_fermi_level_per_eV_per_atom": 0.34, "unenhanced_sommerfeld_coefficient_mJ_per_K2_per_mol_of_atoms": 0.8, "density_g_per_cm3": 7.75, "volume_Å3_per_atom": 18.07, "magnetic_order": "none", "formation_energy_with_spin_orbit_eV_per_atom": -0.307, "band_gap_with_spin_orbit_eV": 0.0, "states_at_fermi_level_with_spin_orbit_per_eV_per_atom": 0.34, "dimensions_of_bonding": 3, "is_polar": false, "nearest_neighbours_Å": {"Au–Ga": 2.63, "Ga–Ga": 2.86, "Sc–Ga": 2.86}, "neighbours": {"Sc": "12 Ga (8 at 2.86 and 4 at 3.07 Å) and 2 Au at 3.35 Å", "Au": "8 Ga at 2.63 Å and 2 Sc at 3.35 Å", "Ga1": "8 Ga at 2.86 Å and 4 Sc at 3.07 Å [cuboctahedron]", "Ga2": "2 Au at 2.63 Å, 2 Sc at 2.86 Å and 7 Ga (2 at 2.86, 1 at 2.97 and 4 at 3.07 Å)"}, "lowest_mixture_of_other_formulas": [{"formula": "ScGa3", "space_group": "Pm-3m", "share_of_atoms": 0.571, "formation_energy_eV_per_atom": -0.513, "structure_is_from": "the Materials Project"}, {"formula": "AuGa2", "space_group": "Fm-3m", "share_of_atoms": 0.429, "formation_energy_eV_per_atom": -0.225, "structure_is_from": "the Materials Project"}], "energy_above_that_mixture_meV_per_atom": 94}, "structure": {"cell": {"a": 4.345, "c": 6.699}, "sites": [["Sc", "1a", 0, 0, 0], ["Au", "1b", 0, 0, 0.5], ["Ga", "1c", 0.5, 0.5, 0], ["Ga", "4i", 0, 0.5, 0.2786]], "relaxed_in": "r²SCAN", "before_relaxation": {"source": "a calculated one from the Alexandria database", "space_group": "P4/mmm", "cell": {"a": 4.426, "c": 6.697}, "sites": [["Sc", "1a", 0, 0, 0], ["Au", "1b", 0, 0, 0.5], ["Ga", "1c", 0.5, 0.5, 0], ["Ga", "4i", 0, 0.5, 0.2777]]}}, "notes_on_the_results": {"notes": ["No lower state came from starting with parallel or opposed spins."]}, "run_times": {"relaxation_and_ground_state": ["The learned potential PET-MAD, first guess at the structure, which DFT may not use (7 atoms): 18 s on 4 vCPUs (Intel Xeon).", "Our DFT code, r²SCAN single point, 9 runs: from 4 s (7 atoms, 256 k-points, light settings) to 31 s (14 atoms, 128 k-points, spin-polarised, light settings) on 4 vCPUs, summing to 2.0 min.", "Our DFT code, r²SCAN relaxation (7 atoms, 294 k-points, 5 steps): 11 s on 4 vCPUs (AMD EPYC).", "Our DFT code, r²SCAN relaxation (7 atoms, 640 k-points, 4 steps): 7 s on 16 vCPUs (AMD EPYC).", "Our DFT code, r²SCAN single point with band energies (7 atoms, 384 k-points, bands at 179 k-points): 15 s on 4 vCPUs (Intel Xeon).", "Our DFT code, r²SCAN single point with density of states (7 atoms, 245 k-points, 1,960-point k-mesh for the density of states): 13 s on 4 vCPUs (Intel Xeon).", "Our DFT code, r²SCAN+SOC single point with density of states (7 atoms, 245 k-points, 1,960-point k-mesh for the density of states): 17 s on 16 vCPUs (AMD EPYC).", "Together these used 18 vCPU-minutes."]}}